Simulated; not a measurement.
{"fragment": "Al(CH3CH(CH2)CH3)3", "formula": "AlC12H27", "covered_by": "iPr-amd*, 2 in the cell, or 1.1 a nm²", "abbreviations": {"CH3CH(CH2)CH3": "isobutyl, C4H9", "iPr-amd": "N,N'-diisopropylacetamidinate, C8H17N2"}, "face": "θ-CuAl₂(001)", "about": "Part of a network of reactions for the thermal atomic layer deposition of CuAl2 on itself. The slab was cut from the crystal at rev-vdW-DF2's lattice (a = 6.044, c = 4.870 Å), and is 7.1 Å thick, with its lowest 55% of atoms held and Al outermost. In rev-vdW-DF2 it had the lowest surface energy of 29 endings of 9 low-index faces that aren't polar, each in its smallest cell, at chemical potentials midway between those of the film's equilibria with its two neighbouring solids. In rev-vdW-DF2's tests of this slab with Cl, CO and an adatom, a finer k-mesh than the energies' moved an energy of adsorption by up to 0.07 eV (5.8%), a wider cell (where the site was the same) by 0.02 eV (1.8%), and more held layers by 0.10 eV (8.0%), where the percentages are of those energies' mean size. The film is taken to be this form of the crystal, though it may grow in another, or be amorphous.", "method": "Plane-wave PAW DFT in our DFT code. rev-vdW-DF2 made the structures and vibrations, from starts that learned potentials proposed, and r²SCAN+rVV10, optB88-vdW and RPBE are single points on those structures. optB88-vdW is close kin to rev-vdW-DF2, so their agreement shows little. RPBE has no dispersion, so it binds large fragments too weakly, to the slab and to each other. A star marks what is adsorbed. Energies are electronic, with no zero-point energy unless they say so. PET-MAD ran with D3 dispersion. The slab is Al80Cu30, with its lowest 60 atoms held, in a cell of 1.83 nm² by 30 Å, with a dipole correction. Its k-mesh is 2×2 shifted for structures and 3×3 for energies, which are extrapolated from a Gaussian smearing of 0.2 eV. Each energy had a search for lower electronic states. rev-vdW-DF2's also tested for a magnet, and the other methods have spin only where it found one. In a bond or a structure the slab's atoms are marked (s) and the layer's (l), and z is from the slab's highest atom under the layer alone. Atoms count as bonded within 1.22 times the sum of their covalent radii plus 0.1 Å, and hollows of different stacking aren't told apart. Wavenumbers are with the slab held still, so by the reduced mass the stretch of a bond to one of its atoms is too low, by up to about half where that atom is much the lighter. The layer is held still too, so the stretch of a heavy atom's bond to one of its light atoms can be several times too low. The layer's copies are spectators, and whatever the equation names is added to them. Every structure has that same count, which stay whole on the slab but are arranged anew, and its energy is taken against the layer alone, as its own search arranged it, which needn't be the lowest way. What is added can squeeze the spectators into the rest of a small cell, which can cost more than on a wide face at this coverage. Only a metal atom that is added, bare or in a complex, may bond to spectators, and not if one of its ligands is their like. Any other bond to one counts as another species, and so as another step. Whether such a layer would form, or last at a process's temperature, isn't tested here.", "the_layer_alone_in_rev-vdW-DF2": {"copies_by_their_bonds": {"N to 1 Al (×2)": 2}}, "known_errors": ["Against 9 binding energies of H, O and small molecules on Ru, Rh and Ir, derived from measurements, the mean absolute error was 0.33 eV (29% of the mean size) in rev-vdW-DF2, 0.49 (43%) in r²SCAN+rVV10, 0.33 (29%) in optB88-vdW and 0.29 (25%) in RPBE. In rev-vdW-DF2, all of them were too strong. RPBE's error is mostly that of NH₃ and two alkanes, which it binds too weakly or not at all. In rev-vdW-DF2, 7 differences between them of over 0.2 eV (0.61 on average) were 25% off, and 100% had the right sign. So rev-vdW-DF2 missed our pass mark (0.2 eV and 25%, with differences under 50% off and 85% right in sign). Trends between faces are barely tested. No measured case had a halogen, a precursor or a large ligand, or was on Mo or a compound.", "In all 26 whole reactions that were checked against tabulated enthalpies (of metal halides, carbonyls and RuO₄), all four methods put the way from the gaseous precursor to the film too far uphill, by a mean 1.6 to 1.9 eV a molecule (47% to 57% of the mean size). Their spread doesn't show this error, and how it's shared among the steps is unknown.", "That check is of clean faces. Among spectators only two values were checked, water's binding among O on Ru and CO's barrier to burning among O on Rh (with 0.44 of a layer, against the measured 0.5), and the mean absolute error was 0.18 eV (20% of the mean size) in rev-vdW-DF2, 0.33 (37%) in r²SCAN+rVV10, 0.18 (21%) in optB88-vdW and 0.27 (30%) in RPBE. These are too few for a pass.", "A lower arrangement may exist. A fragment that is no step's reactant has seldom had such a start.", "Of 161 random states and tops on covered faces, a search twice as long from another seed found one lower by over 0.1 eV for 29 (18%), by 1.12 eV at most, and only a higher one for 25. It found one for 1 of the 2 that had none.", "In 14 random cases with no spin in the narrower cells, VASP's r²SCAN+rVV10 gave the saddles' heights over their two ends within 0.008 eV of this program's on average (1.0% of their mean size), and 0.04 eV at worst."], "search": "The learned potential PET-MAD relaxed 112 starts, and then 64 changes to the lowest. The starts brought the free molecule down onto the layer or into a hole in it, or took its poses from the clean face, so a lower form may lie behind a barrier. Some were set aside, as it broke up (8 starts). Another learned potential relaxed the lowest again. DFT relaxed 5 of the proposed structures.", "reaction": "Al(CH3CH(CH2)CH3)3(g) → Al(CH3CH(CH2)CH3)3*", "its_energy_eV": {"covered": {"rev-vdW-DF2": -0.84, "r²SCAN+rVV10": -0.87, "optB88-vdW": -1.21, "RPBE": 1.53, "range": "2.74 eV, 246% of their mean size (0.37 eV without RPBE)", "signs": "differ, but only by RPBE's"}, "clean": {"rev-vdW-DF2": -1.32, "r²SCAN+rVV10": -1.38, "optB88-vdW": -1.46, "RPBE": 0.31}}, "rise_from_the_clean_face_eV": {"rev-vdW-DF2": 0.48, "r²SCAN+rVV10": 0.51, "optB88-vdW": 0.25, "RPBE": 1.23, "range": "0.98 eV, 159% of their mean size (0.26 eV without RPBE)", "signs": "agree"}, "in_rev-vdW-DF2": {"bonded": "no bond to the slab", "bonded_on_the_clean_face": "Al to 2 Al; C to 1 Al", "bonds_to_the_slab_Å": "none, and the nearest contact is 2.82 Å", "own_bonds_Å": {"Al1–C2": 2.0, "C2–C5": 1.54, "C5–C7": 1.53, "C5–C11": 1.53, "Al1–C15": 2.01, "C15–C18": 1.55, "C18–C20": 1.53, "C18–C24": 1.53, "Al1–C28": 2.0, "C28–C31": 1.55, "C31–C33": 1.53, "C31–C37": 1.53}, "bader_charge_e": -0.22, "bader_charges_e": {"Al1": 2.13, "C2": -0.67, "C5": 0.08, "C7": 0.01, "C11": 0.02, "C15": -0.67, "C18": 0.09, "C20": 0.02, "C24": 0.01, "C28": -0.66, "C31": 0.08, "C33": 0.02, "C37": 0.03}, "work_function_eV": {"the_layer_alone": 2.96, "with_it": 3.32}, "wavenumbers_cm-1": "37 38 43 60 65 70 72 82 95 101 110 116 127 133 148 176 196 229 235 245 251 263 276 287 297 328 337 366 370 386 411 418 423 558 579 600 623 646 687 791 799 805 892 894 908 918 924 927 931 937 939 981 992 997 1027 1037 1042 1135 1138 1143 1150 1152 1154 1174 1180 1188 1297 1300 1301 1307 1313 1314 1338 1341 1343 1358 1361 1363 1378 1379 1387 1415 1426 1431 1431 1436 1437 1443 1447 1448 1452 1454 1457 2855 2859 2888 2893 2900 2903 2910 2914 2921 2922 2924 2926 2934 2939 2941 2953 2966 2972 2976 2982 2986 2993 3001 3008 3010 3019 3022", "to_the_nearest_spectators_Å": ["H29–H(l) 2.02", "H26–H(l) 2.04"], "structure_Å": "Al1 0.00 0.00 2.98; C2 -0.96 1.76 2.96; H3 -1.91 1.68 3.52; H4 -1.26 1.97 1.92; C5 -0.14 2.95 3.49; H6 0.88 2.88 3.07; C7 -0.71 4.30 3.05; H8 -0.10 5.14 3.44; H9 -0.75 4.40 1.96; H10 -1.74 4.42 3.43; C11 -0.02 2.94 5.02; H12 0.41 2.01 5.40; H13 -1.02 3.06 5.48; H14 0.61 3.77 5.38; C15 2.01 0.06 3.07; H16 2.40 -0.96 2.89; H17 2.35 0.63 2.18; C18 2.71 0.66 4.31; H19 2.42 1.72 4.38; C20 2.32 -0.01 5.63; H21 1.25 0.09 5.85; H22 2.55 -1.09 5.60; H23 2.87 0.42 6.47; C24 4.24 0.61 4.17; H25 4.58 0.95 3.18; H26 4.58 -0.43 4.30; H27 4.74 1.21 4.94; C28 -0.95 -1.62 3.67; H29 -0.51 -2.52 3.20; H30 -2.01 -1.62 3.35; C31 -0.87 -1.75 5.21; H32 0.19 -1.73 5.50; C33 -1.58 -0.58 5.90; H34 -1.18 0.39 5.60; H35 -1.49 -0.65 7.00; H36 -2.65 -0.58 5.66; C37 -1.44 -3.07 5.74; H38 -2.51 -3.17 5.47; H39 -0.91 -3.94 5.32; H40 -1.36 -3.13 6.84; H(l) 0.55 -4.22 3.46; H(l) 5.81 -1.33 2.93"}, "notes": ["Al(CH3CH(CH2)CH3)3* is bound differently on the clean face (Al to 2 Al; C to 1 Al), so the two faces' values are of unlike states."], "doubts": ["Some of these results are doubtful; see the notes after them."], "notes_on_the_results": {"doubts": ["In rev-vdW-DF2 2 of 5 starts of Al(CH3CH(CH2)CH3)3* didn't stay as they were. The lowest of those became Al(CH3CH(CH2)CH3)* + 2 CH3CH(CH2)CH3*, 0.09 eV below the given state, which may be short-lived.", "In rev-vdW-DF2 1 of 4 starts of Al(CH3CH(CH2)CH3)3* on the clean face didn't stay as they were. The lowest of those became Al(CH3CH(CH2)CH3)2* + CH3CH(CH2)CH3*, 0.08 eV above the given state, which may be short-lived."]}, "run_times": ["a search for a fragment's layers with the learned potential PET-MAD (245 atoms): 4,345 s on 16 vCPUs (AMD EPYC).", "anneals by molecular dynamics, and relaxations with a learned potential, and not DFT (164 atoms): 120 s on one shared H100.", "relaxations with a learned potential, and not DFT, 2 runs (164 to 204 atoms): 2 to 3 s each on one shared H100.", "rev-vdW-DF2 relaxation of a slab in our DFT code, 10 runs (164 to 204 atoms): 231 to 1,644 s each on 16 vCPUs (AMD EPYC, Intel Xeon).", "rev-vdW-DF2 single point on a slab in our DFT code, with a search for lower electronic states, 4 runs (164 atoms): 101 to 707 s each on 16 vCPUs (AMD EPYC, Intel Xeon).", "a search for a fragment's poses with the learned potential PET-MAD (150 atoms): 2,524 s on 16 vCPUs (AMD EPYC).", "a search for a fragment's poses among spectators with the learned potential PET-MAD (204 atoms): 8,593 s on 16 vCPUs (Intel Xeon).", "r²SCAN+rVV10 single point on a slab in our DFT code, with a search for lower electronic states, 2 runs (164 atoms): 259 to 322 s each on 16 vCPUs (AMD EPYC).", "optB88-vdW single point on a slab in our DFT code, with a search for lower electronic states, 2 runs (164 atoms): 102 to 109 s each on 16 vCPUs (AMD EPYC).", "RPBE single point on a slab in our DFT code, with a search for lower electronic states, 2 runs (164 atoms): 92 to 134 s each on 16 vCPUs (AMD EPYC, Intel Xeon).", "rev-vdW-DF2 single point on a slab in our DFT code, with a search for lower electronic states, 2 runs (204 atoms): 176 s each on 32 vCPUs (AMD EPYC).", "rev-vdW-DF2 force constants of an adsorbate by finite differences in our DFT code, 7 runs (204 atoms): 873 to 2,755 s each on 16 vCPUs (AMD EPYC, Intel Xeon).", "r²SCAN+rVV10 single point on a slab in our DFT code, with a search for lower electronic states, 2 runs (204 atoms): 211 to 397 s each on 32 vCPUs (AMD EPYC, Intel Xeon).", "optB88-vdW single point on a slab in our DFT code, with a search for lower electronic states, 2 runs (204 atoms): 53 to 60 s each on 32 vCPUs (AMD EPYC).", "RPBE single point on a slab in our DFT code, with a search for lower electronic states, 2 runs (204 atoms): 53 to 68 s each on 32 vCPUs (AMD EPYC, Intel Xeon).", "rev-vdW-DF2 relaxation with a molecule's height held in our DFT code, with the learned potential PET-MAD choosing the steps, 2 runs (204 atoms): 482 to 1,037 s each on 16 vCPUs (AMD EPYC, Intel Xeon)."]}